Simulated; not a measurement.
{"formula": "Sr4Al6CrO16", "space_group": "I-4m2", "property": "lattice thermal conductivity", "of": {"temperature_K": 300}, "method": {"name": "harmonic phonons by finite displacements in r²SCAN", "program": "Our DFT code for the forces and phonopy 4.13 for the interpolation, with our own scripts for the force constants and sums", "known_error": "In our tests of r²SCAN, 11 of 136 crystals with a measured structure had an imaginary mode, and in 7 crystals whose lowest mode was at 20i to 73i cm⁻¹, VASP's lay within 9 cm⁻¹ of it."}, "notes": ["The remaining notes are on the crystal's structure and ground state.", "In a chromate or an alkali metal's vanadate, the gap in r²SCAN can be too wide, as four were by 15 to 23% in our tests."], "caution": "Some of these results are doubtful; see the notes after them.", "values": {"conductivity_W_per_m_K": null}, "structure": {"cell": {"a": 9.402, "c": 9.552}, "sites": [["Sr", "8g", 0.2435, 0.2435, 0], ["Al", "2a", 0, 0, 0], ["Al", "2b", 0, 0, 0.5], ["Al", "8i", 0.2485, 0, 0.2532], ["Cr", "2c", 0, 0.5, 0.25], ["O", "8h", 0.3388, 0.8388, 0.25], ["O", "8i", 0.1553, 0, 0.0966], ["O", "8i", 0.1635, 0, 0.4145], ["O", "8i", 0.3572, 0, 0.8507]], "relaxed_in": "r²SCAN", "starting_structure": "a calculated one from the Materials Project"}, "ground_state": {"method": "r²SCAN", "program": "our DFT code", "energy_above_hull_meV_per_atom": 8, "magnetic_order": "none"}, "notes_on_the_results": {"notes": ["No conductivity was calculated, since the Boltzmann equation needs every phonon to be real.", "There are imaginary modes at 4 of the 4 wavevectors that were calculated. The lowest calculated mode is 67i cm⁻¹ at Γ. It has 50% of its kinetic energy on O and 50% on Sr, and moves the atoms mostly perpendicular to c. O moves furthest. So the crystal would distort at 0 K, unless zero-point motion prevents it. Heat can make such a structure stable, which harmonic phonons can't show.", "The remaining notes are on the crystal's structure and ground state.", "The crystal lies 8 meV per atom above another structure of this formula, in space group Pna2_1."]}, "run_times": {"this_property": ["Our DFT code, r²SCAN single point (27 atoms, 32 k-points): 17 s on 4 vCPUs (AMD EPYC).", "Our DFT code, r²SCAN single point, 111 runs: from 10 s (27 atoms, 32 k-points) to 28 s (54 atoms, 16 k-points) on 16 vCPUs, summing to 37 min.", "Our DFT code, r²SCAN DFPT permittivity and Born charges with their ground state (27 atoms, 32 k-points, further k-points of its own for the field's response): 19 s on 16 vCPUs (AMD EPYC).", "phonopy, phonon spectrum and thermal properties from given force constants (27 atoms): 9 s on 4 vCPUs (Intel Xeon).", "phonopy, phonon density of states from given force constants (27 atoms): 2 s on 4 vCPUs (Intel Xeon).", "Together these used 10 vCPU-hours."]}}